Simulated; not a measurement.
{"formula": "FeTiF6", "space_group": "C2", "property": "magnetic ground state among collinear orders", "method": {"name": "r²SCAN+U (U = 2.5 eV on Fe and 1.4 eV on Ti)", "program": "dft", "known_error": "On oxides and halides with a U in our tests, it told rightly whether a magnet has a net moment or is an antiferromagnet in 158 of 184, missed measured ordered moments by 0.3 μB on average, and gave an order to 10 of 11 that really have none. Its competing phases and elements may have used any of our builds. Put on one zero, their energies agreed within 0.13 meV per atom in nine of ten, but about one magnetic run in fifty ended in another state."}, "notes": ["The moments are spins alone, and a site's is that within a sphere whose radius is about 0.4 of its atom's shortest bond.", "A label such as Fe1 counts that element's sites, in the structure's order.", "In our tests on five chlorides and bromides, the gap in r²SCAN with a U was up to 1.5 eV too narrow. We have tested no fluoride, whose gap may be several eV too narrow.", "With a U, an order of the d orbitals can distort a crystal far more than it really does."], "caution": "Some of these results are doubtful; see the notes after them.", "structure": {"cell": {"a": 4.969, "b": 8.768, "c": 9.358, "beta": 90.26}, "sites": [["Fe", "2a", 0, 0, 0], ["Fe", "2b", 0, 0.3401, 0.5], ["Ti", "4c", 0.008, 0.6717, 0.2507], ["F", "4c", 0.1211, 0.5123, 0.6328], ["F", "4c", 0.1411, 0.8278, 0.135], ["F", "4c", 0.1641, 0.8128, 0.6327], ["F", "4c", 0.1836, 0.1828, 0.6314], ["F", "4c", 0.1865, 0.5256, 0.1341], ["F", "4c", 0.2062, 0.1552, 0.1328]], "relaxed_in": "r²SCAN+U (U = 2.5 eV on Fe and 1.4 eV on Ti)", "starting_structure": "a calculated one from the Alexandria database"}, "values": {"magnetic_order": "antiferromagnetic", "kind_of_order_is_decided_in_this_method": true, "net_moment_μB_per_formula_unit": 0.0, "site_moments_μB": {"Fe1": [3.48, -3.48], "Fe2": [3.5, -3.5]}, "list_of_orders": [{"order": "the ground state's order (spins opposed in all of the Fe1–Fe1 pairs at 4.97 Å, half at 5.04 Å and half of the Fe1–Fe2 pairs at 5.47 Å)", "energy_meV_per_magnetic_atom": -1.1}, {"order": "spins opposed in none of the Fe1–Fe1 pairs at 4.97 Å, all at 5.04 Å and none of the Fe1–Fe2 pairs at 5.47 Å", "energy_meV_per_magnetic_atom": -1.0}, {"order": "spins opposed in none of the Fe1–Fe1 pairs at 4.97 Å, none at 5.04 Å and all of the Fe1–Fe2 pairs at 5.47 Å", "energy_meV_per_magnetic_atom": -0.8}, {"order": "parallel spins", "energy_meV_per_magnetic_atom": 0}]}, "ground_state": {"method": "r²SCAN+U", "program": "dft", "energy_above_hull_meV_per_atom": 9}, "notes_on_the_results": {"notes": ["By their coarse meshes of k-points, the list's energies can be several meV off.", "The crystal's relaxation began in space group P-31c with 16 atoms in the primitive cell, and didn't keep that symmetry.", "The crystal lies 9 meV per atom above another structure of this formula, one from our own calculations in space group P-1.", "Spins are opposed in all of the Fe1–Fe1 pairs at 4.97 Å and in all of the Fe2–Fe2 pairs at 4.97 Å. The spins form (110) layers 1.5 to 2.9 Å apart, two up and two down.", "This is the lowest state found from 11 collinear starts. The list's distances and energies, per Fe, are from rougher runs with fewer k-points, on the structure relaxed from parallel spins. With the full k-points, and relaxed only where that promised a gain, this state lies 1.1 meV per Fe below parallel spins. Relaxing this order promised next to no gain, so its structure is the one to which the parallel start relaxed. The list leaves out further states, from −0.6 up.", "The electrons with a U may settle in several states, and this is the lowest that a search found in this cell. The orbitals with a U have less symmetry than the starting structure, and the atoms were free to follow. A run that starts from free atoms' orbitals, with high parallel spins, ends instead in another insulating state. That lies 6 meV per atom above the lowest state that a search of the orbitals finds, with both on a starting guess that a learned potential had relaxed and DFT hadn't."]}}